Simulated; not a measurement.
{"formula": "LiAcO2", "space_group": "Cmcm", "property": "effective masses", "method": {"name": "r²SCAN without spin–orbit coupling or phonons, as the bare bands' conductivity masses, averaged over each edge's carriers at 300 K", "program": "The DFT code and BoltzTraP2 26.3.1", "known_error": "In our tests against HSE06 with spin–orbit coupling, r²SCAN's mean masses were 8% off for the electrons of 12 semiconductors and 13% off for the holes of nine, which were mostly too light."}, "notes": ["A carrier's mass is the harmonic mean over directions.", "The distance to the next band is the least at one k-point, among the states within 0.1 eV of the edge.", "Spin–orbit coupling on its heavy atoms can change the masses markedly.", "Coordinates of k are in the reciprocal axes of the conventional cell.", "The remaining notes are on the crystal's structure and ground state.", "The gap in r²SCAN is typically 20 to 30% too narrow, by our tests."], "values": {"electron_mass_mₑ": 0.57, "electron_masses_by_direction_mₑ": {"along a": 0.42, "along b": 0.62, "along c": 0.8}, "electron_density_of_states_mass_mₑ": 0.59, "effective_density_of_conduction_states_at_300_K_per_cm3": 1.1e+19, "conduction_bottom_at": "zone-boundary point k = (0, 1, 0)", "distance_to_the_next_conduction_band_eV": 1.97, "hole_mass_mₑ": 1.1, "hole_masses_by_direction_mₑ": {"along c": 0.78, "along a": 1.3, "along b": 1.5}, "hole_density_of_states_mass_mₑ": 3.4, "effective_density_of_valence_states_at_300_K_per_cm3": 1.6e+20, "valence_top_at": "zone-boundary point k = (0.5, 0.5, 0)", "distance_to_the_next_valence_band_eV": 0.2}, "structure": {"cell": {"a": 3.53, "b": 11.077, "c": 5.58}, "sites": [["Li", "4c", 0, 0.1105, 0.25], ["Ac", "4c", 0, 0.3763, 0.25], ["O", "4a", 0, 0, 0], ["O", "4c", 0, 0.7092, 0.25]], "relaxed_in": "r²SCAN", "starting_structure": "a calculated one from the Alexandria database"}, "ground_state": {"method": "r²SCAN", "program": "dft", "energy_above_hull_meV_per_atom": 25, "magnetic_order": "none"}, "run_times": {"this_property": ["r²SCAN single point with band energies, 2 runs (8 atoms, 80 k-points): 25 s (bands at 99 k-points) and 46 s (bands at 254 k-points) on 4 vCPUs (Intel Xeon).", "r²SCAN single point with band energies, 3 runs (8 atoms, 80 k-points): from 4 s (bands at 294 k-points) to 14 s (bands at 320 k-points) on 16 vCPUs, summing to 22 s.", "BoltzTraP2, band interpolation and Boltzmann transport (8 atoms, 4 bands, 607 irreducible k-points): 11 s on 4 vCPUs (AMD EPYC).", "Together these used 11 vCPU-minutes."]}}